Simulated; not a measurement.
{"formula": "Ni7Cu", "space_group": "Fm-3m", "property": "optical response and colour of a metal", "method": {"name": "r²SCAN", "program": "dft", "known_error": "In our tests on 21 metals, its reflectance near 633 nm missed the measured one by 4 percentage points in the median, but by 19 to 28 in copper, TiN and AuAl₂, and in an earlier test by 38 in VN."}, "notes": ["The spectrum is that of independent particles, without local fields or spin–orbit coupling. The free electrons' damping isn't calculated, but taken as 0.1 eV. The transitions between bands are smeared by 0.1 eV, and their lifetimes, which would smooth peaks and dips, are left out.", "A reflectance is a flat surface's at normal incidence, and the colour is that of its mirror reflection in daylight. They and ε are means over polarisations. The film is free-standing and has that mean ε, and the sunlight is AM1.5G. The sphere is far smaller than the wavelength, and a value for a range is a mean over photon energy.", "These are the figures of the magnetic order that is given, and can change much with that order. The plasma energy and colour can be far off if the moments are false.", "The lowest plasmon is taken as the first energy at which ε₁ rises through zero with an ε₂ under 2, or under 5 if that zero is sharp. The strongest peak of energy loss can lie far higher.", "The remaining notes are on the crystal's structure and ground state.", "r²SCAN can give a metal moments that are too large, or that the real one lacks, and can choose the wrong order."], "structure": {"cell": {"a": 6.974}, "sites": [["Ni", "4a", 0, 0, 0], ["Ni", "24d", 0, 0.25, 0.25], ["Cu", "4b", 0.5, 0.5, 0.5]], "relaxed_in": "r²SCAN", "starting_structure": "a calculated one from the Alexandria database"}, "values": {"unscreened_plasma_energy_of_free_electrons_eV": 6.71, "lowest_plasmon_eV": 5.0, "interband_onset_eV": null, "reflectance_percent": {"450 nm": 67, "550 nm": 66, "633 nm": 68, "650 nm": 68}, "permittivity_at_633_nm": {"ε1": -12, "ε2": 20}, "interband_ε2": {"0.5 eV": 56, "0.75 eV": 35, "1 eV": 30, "1.25 eV": 27, "1.5 eV": 24, "2 eV": 19, "3 eV": 9.6, "5 eV": 3.9}, "plasmonic_quality_−ε1/ε2_at_633_nm": 0.62, "colour_CIELAB": {"L*": 85, "a*": 1, "b*": -1, "C*": 1}, "sunlight_absorbed_by_an_opaque_piece_percent": 27, "daylight_through_a_10_nm_film_percent": 21, "absorption_of_a_small_sphere_in_water_um2_per_um3": {"400 to 700 nm": 15, "700 to 1350 nm": 3.6}, "mean_interband_ε2_from_800_to_2500_nm": 32}, "ground_state": {"method": "r²SCAN", "program": "dft", "energy_above_hull_meV_per_atom": 28, "magnetic_order": "ferromagnetic"}, "notes_on_the_results": {"notes": ["With the transitions between bands, the lowest plasmon lies at 5.00 eV, where the mean ε₁ rises through zero and ε₂, with the free electrons' part, is 3.9. With such a loss a zero counts only if its width is under a fifth of its energy, and this one's width is 0.91 eV.", "Up to 8 eV, the mean ε₂ of the transitions between bands has a local peak of 7.9 at 5.9 eV. It is already over 1 at 0.3 eV, the lowest energy that is looked at, so no onset is given. A clear window, in which it stays under 1 just above the plasmon, is looked for only where the plasmon lies under 5 eV.", "Between 0.5 and 5 eV, a small sphere of it in water absorbs with its most prominent peak at 4.63 eV, where its cross-section for each volume is 106 μm² per μm³ and ε is −2.2 + 4.2i. The sphere's plasmon needs ε₁ near −3.5 and a small ε₂."]}, "run_times": {"this_property": ["r²SCAN single point with independent-particle optics (8 atoms, 1,024 k-points, 64 empty bands, spin-polarised): 11 min on 4 vCPUs (AMD EPYC)."]}}